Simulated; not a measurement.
{"property": "hyperfine couplings of a paramagnetic defect, as ESR and ENDOR would see them", "host": "monoclinic ZrO₂", "formula": "ZrO2", "defect": "Rh on a site of Zr", "symbol": "Rh_Zr", "charge": -2, "spin_S": "1/2", "method": "Every coupling is calculated by DFT, and not measured, in the plane-wave PAW program VASP 6.6.1 (a patched build), with the tensors as in Szász, Hornos, Marsman and Gali (Phys. Rev. B 88, 075202). Each is under its method's name: the screened hybrid HSE06; DD-PBE0, an unscreened hybrid with a share of 1/ε∞ = 0.206 of exact exchange (with ε∞ from r²SCAN in our DFT code); the meta-GGA r²SCAN; or the GGA PBEsol. With less exact exchange a trapped carrier tends to spread further. The cell has 144 sites, on r²SCAN's lattice from our DFT code, with the Γ point alone, a cutoff of 400 eV and the PAW files O, Rh_sv_GW and Zr_sv_GW. The starting structure and the spin came from an earlier search over sites, shapes and spins, in r²SCAN and HSE06 in our DFT code. HSE06 relaxed it at that spin, aiming at forces under 0.05 eV/Å. Each method was then made self-consistent at that one structure and spin, from HSE06's orbitals. The contact term includes VASP's perturbative term for the core's polarisation at O and Rh, which VASP finds with a GGA's potential in every method. It leaves out the frozen core's polarisation at Zr. The calculation is scalar-relativistic, with no spin–orbit coupling, and so has no g shift and no orbital term. It has no vibrations either. Nuclear spins, moments and abundances are from EasySpin's table, after Stone (IAEA INDC(NDS)-0658 and 0650).", "lab_check": "For transition-metal guests' own nuclei, the method missed its check against 28 measured couplings: HSE06's median error in a coupling's size was 39%, with 8 within 30%. DD-PBE0's was 39%, r²SCAN's 51% and PBEsol's 48%. Even the 16 d³ and d⁵ ions of V to Fe, which have little orbital moment, were all too small in size in HSE06, by 30 to 57%. The 5 d⁷ and d⁸ ions of Co, Ni and Cu, whose orbital term is left out, were all too large, by 15 to 216%. For nuclei other than transition-metal guests' own, the method passed its check against 73 measured couplings of 45 centres: HSE06's median error in a coupling's size was 7%, with 65 within 30%. DD-PBE0's was 7%, r²SCAN's 10% and PBEsol's 19%. HSE06's median error in 16 measured quadrupole couplings' sizes was 8%, and 58 of 71 centres had the point group of their source's model. Signs weren't checked, and many of the measured values were read from abstracts or from others' tables. Another 8 measured centres have no finished calculation.", "known_error": "In tests in HSE06 on a few centres, the largest coupling of the atom with the most spin changed by up to 7% in a cell twice as large (5 centres, in SiC, AlN, Si₃N₄ and HfO₂), by up to 3% with a higher cutoff and finer grids (9 centres), and by under 1% when relaxed further (10). In the first two of those tests, weaker couplings changed by up to 11% and 6%. All of those were at the Γ point. For five more centres in smaller cells of InGaZnO₄, In₂O₃ and ZnO, three of them at a mean-value point, the higher cutoff and finer grids changed none by over 4%. In narrower gaps the spin reaches further, and the errors are larger: for Se⁺ in Si, in PBEsol, 512 sites on a mesh changed the nearest Si's coupling by about 20%, and a weaker one by over a factor of two. Each PAW file was tested on a few small radicals or free ions, against all-electron X2C in PySCF in the same functional, with the coupling's operator by our own code. Each isotope below has VASP's error in a for the worst test with s-like spin, and for the worst with pure p or d spin, whose a comes from polarisation alone, where there was such a test. Those errors are percentages of the all-electron HSE06 value, and a positive one lies on the side away from zero. With p or d spin, much of r²SCAN's and PBEsol's difference from HSE06 in a is this error in the core's treatment, so b and the atoms' spins compare the functionals more fairly. The field gradients weren't tested in that way. Quadrupole couplings of B, Zn, Ga, Ge and In may be somewhat off. Searching 47 defects again, with three times the random moves, found a state that was over 0.1 eV lower at 5 of their 154 stable charges (3%), all in oxides.", "definitions": "Couplings are for H = S·A·I, with the state's whole spin S, and include the sign of the isotope's magnetic moment. The isotropic part a is the contact term. The axial part b is half of the dipolar principal value of largest size, so an axial tensor has a + 2b along its axis and a − b across it. At g = 2, 28.0 MHz splits a line by 1 mT. Vzz is the electric field gradient's principal value of largest size, and η is |Vxx − Vyy|/|Vzz|. In the methods other than HSE06, b and Vzz are from the principal values whose axes lie nearest to HSE06's. An atom's spin is the net spin, in electrons, of all the space that is nearer to it than to any other atom, so a vacancy's is shared among its neighbours. The parts by angular momentum are those within its PAW sphere, which misses much of a diffuse orbital and can take in some of a neighbour's. Places are in Å from the defect's middle. They and the axes are in the Cartesian frame of the primitive cell below. A small v is a vacancy.", "notes": ["In the search this charge was never the lowest, at any Fermi level in the gap, so it would be seen only out of equilibrium, as after light or irradiation.", "Another state, with S = 3/2, was relaxed too, and in HSE06 lies 0.13 eV above this one.", "Spin lies in the d shell of Rh. Except in high-spin d⁵ and octahedral d³, the missing orbital term can change its couplings by up to a factor of three, or even their sign.", "A small a of Zr is rough, and wasn't used in finding the point group. The couplings were calculated with VASP's fine grid doubled. "], "structure_in_HSE06": {"in_words": "One Rh lies 0.34 Å from a 7-fold site of Zr, with 6 O at 2.02 to 2.56 Å.", "atoms_as_element_x_y_z_spin": ["Rh 0.00 0.00 0.00 0.82", "O -1.71 1.06 0.03 0.00", "O 1.68 -1.16 -0.67 -0.01", "O -1.05 -1.58 1.02 0.02", "O 1.21 1.58 -0.91 0.01", "O -0.75 -0.77 -1.91 0.09", "O 0.84 1.53 1.88 0.04", "O 1.39 -1.23 2.16 0.01"]}, "spin_on_all_atoms_by_element": {"HSE06": {"O": 0.16, "Rh": 0.82, "Zr": 0.02}, "DD-PBE0": {"O": 0.17, "Rh": 0.81, "Zr": 0.02}, "r²SCAN": {"O": 0.16, "Rh": 0.81, "Zr": 0.03}, "PBEsol": {"O": 0.21, "Rh": 0.74, "Zr": 0.04}}, "isotopes": {"¹⁰³Rh": {"I": "1/2", "γ/2π_MHz/T": -1.348, "natural_abundance_percent": 100.0, "tests_on_radicals": {"with pure d spin": {"all_electron_a_in_HSE06_MHz": 95.3, "VASP's_error_percent": {"HSE06": 2, "r²SCAN": 7, "PBEsol": 1}}}}, "¹⁷O": {"I": "5/2", "γ/2π_MHz/T": -5.774, "Q_barn": -0.0256, "natural_abundance_percent": 0.038, "tests_on_radicals": {"with s-like spin": {"all_electron_a_in_HSE06_MHz": -275, "VASP's_error_percent": {"HSE06": 3, "r²SCAN": 15, "PBEsol": 6}}, "with pure p spin": {"all_electron_a_in_HSE06_MHz": -58.8, "VASP's_error_percent": {"HSE06": 5, "r²SCAN": 69, "PBEsol": 19}}, "VASP's_error_in_b_in_HSE06_percent": 2}}, "⁹¹Zr": {"I": "5/2", "γ/2π_MHz/T": -3.975, "Q_barn": -0.176, "natural_abundance_percent": 11.22, "tests_on_radicals": {"with pure d spin": {"all_electron_a_in_HSE06_MHz": 241, "VASP's_error_percent": {"HSE06": 16, "r²SCAN": 58}}, "with s-like spin": {"all_electron_a_in_HSE06_MHz": -255, "VASP's_error_percent": {"HSE06": -12, "r²SCAN": -9, "PBEsol": -10}}, "VASP's_error_in_b_in_HSE06_percent": 0}}}, "about_the_shells": "No symmetry was imposed on the runs. The approximate point group has those of the crystal's operations that keep the nearby atoms within 0.07 Å (0.2 Å in a flexible network, if its bonds match), and the main spins and their couplings within 15%, in HSE06 or on a mesh if one was run. Spins and tensors are averaged over it, since the supercell and its k-point often have less symmetry than the defect. Where they split like nuclei by more than that, the group found is too low. A shell is the nuclei of one element that lie about as far from the defect's middle and whose principal values match within about 5% of the largest, by symmetry or by chance. Its values are their mean, and its place, neighbours and axis are those of one of them. Only the defect's own atoms, those with the most spin and the most strongly coupled are given, and none that lies nearly as close to the defect's image in the next cell. The values are for one frozen structure, whose spin can be gathered on fewer atoms than ESR finds. A real centre that hops or tunnels between like distortions shows their average, and one on another of the host's sites may differ.", "approximate_point_group": "C1", "shells": [{"nucleus": "¹⁰³Rh", "count": 1, "role": "the defect's own and the one with the most spin in HSE06", "place_Å": "0.00 0.00 0.00", "neighbours": "5 O at 2.02 to 2.19 Å", "spin_on_each_atom": {"HSE06": 0.818, "DD-PBE0": 0.81, "r²SCAN": 0.809, "PBEsol": 0.743}, "spin_in_its_sphere_in_HSE06": {"s": 0.004, "p": 0.003, "d": 0.786}, "isotropic_a_MHz": {"HSE06": 44.8, "DD-PBE0": 43.3, "r²SCAN": 61.3, "PBEsol": 21.2}, "core's_part_of_a_in_HSE06_MHz": 15.8, "axial_b_MHz": {"HSE06": -23.4, "DD-PBE0": -23.2, "r²SCAN": -21.2, "PBEsol": -21.3}, "principal_values_in_HSE06_MHz": [90.8, 45.6, -2.0]}, {"nucleus": "¹⁷O", "count": 1, "place_Å": "-0.75 -0.77 -1.91", "from_the_nearest_atom_with_the_most_spin_Å": 2.19, "neighbours": "2 Zr at 1.98 to 2.00 Å and 1 Rh at 2.19 Å", "spin_on_each_atom": {"HSE06": 0.087, "DD-PBE0": 0.088, "r²SCAN": 0.09, "PBEsol": 0.099}, "spin_in_its_sphere_in_HSE06": {"s": 0.007, "p": 0.069}, "isotropic_a_MHz": {"HSE06": -58.8, "DD-PBE0": -57.8, "r²SCAN": -61.6, "PBEsol": -51.6}, "core's_part_of_a_in_HSE06_MHz": 11.4, "axial_b_MHz": {"HSE06": -14.4, "DD-PBE0": -14.6, "r²SCAN": -14.6, "PBEsol": -15.4}, "principal_values_in_HSE06_MHz": [-87.7, -44.8, -44.0], "axis_of_b_in_HSE06": "0.35 0.32 0.88", "quadrupole_coupling_eQVzz/h_MHz": {"HSE06": -1.49, "DD-PBE0": -1.57, "r²SCAN": -1.62, "PBEsol": -2.23}, "η_in_HSE06": 0.44}, {"nucleus": "¹⁷O", "count": 1, "place_Å": "0.84 1.53 1.88", "from_the_nearest_atom_with_the_most_spin_Å": 2.56, "neighbours": "3 Zr at 2.08 to 2.16 Å", "spin_on_each_atom": {"HSE06": 0.036, "DD-PBE0": 0.037, "r²SCAN": 0.038, "PBEsol": 0.042}, "spin_in_its_sphere_in_HSE06": {"s": 0.004, "p": 0.02}, "isotropic_a_MHz": {"HSE06": -35.9, "DD-PBE0": -36.2, "r²SCAN": -38.6, "PBEsol": -36.3}, "core's_part_of_a_in_HSE06_MHz": 2.9, "axial_b_MHz": {"HSE06": -4.45, "DD-PBE0": -4.52, "r²SCAN": -4.65, "PBEsol": -4.81}, "principal_values_in_HSE06_MHz": [-44.8, -31.5, -31.5], "axis_of_b_in_HSE06": "0.34 0.67 0.66", "quadrupole_coupling_eQVzz/h_MHz": {"HSE06": -0.69, "DD-PBE0": -0.66, "r²SCAN": -0.61, "PBEsol": -0.55}, "η_in_HSE06": 0.48}, {"nucleus": "¹⁷O", "count": 1, "place_Å": "-1.05 -1.58 1.02", "from_the_nearest_atom_with_the_most_spin_Å": 2.15, "neighbours": "2 Zr at 2.00 to 2.11 Å and 1 Rh at 2.15 Å", "spin_on_each_atom": {"HSE06": 0.017, "DD-PBE0": 0.018, "r²SCAN": 0.017, "PBEsol": 0.024}, "spin_in_its_sphere_in_HSE06": {"s": 0.003, "p": 0.009}, "isotropic_a_MHz": {"HSE06": -24.8, "DD-PBE0": -25.1, "r²SCAN": -26.0, "PBEsol": -26.7}, "core's_part_of_a_in_HSE06_MHz": 1.26, "axial_b_MHz": {"HSE06": -2.59, "DD-PBE0": -2.67, "r²SCAN": -2.4, "PBEsol": -3.37}, "principal_values_in_HSE06_MHz": [-30.0, -22.3, -22.2], "axis_of_b_in_HSE06": "0.50 0.66 -0.56", "quadrupole_coupling_eQVzz/h_MHz": {"HSE06": -2.95, "DD-PBE0": -2.98, "r²SCAN": -2.99, "PBEsol": -3.29}, "η_in_HSE06": 0.24}, {"nucleus": "¹⁷O", "count": 1, "place_Å": "1.21 1.58 -0.91", "from_the_nearest_atom_with_the_most_spin_Å": 2.19, "neighbours": "3 Zr at 2.11 to 2.23 Å and 1 Rh at 2.19 Å", "spin_on_each_atom": {"HSE06": 0.015, "DD-PBE0": 0.015, "r²SCAN": 0.014, "PBEsol": 0.02}, "spin_in_its_sphere_in_HSE06": {"s": 0.002, "p": 0.007}, "isotropic_a_MHz": {"HSE06": -21.0, "DD-PBE0": -21.2, "r²SCAN": -21.8, "PBEsol": -22.4}, "core's_part_of_a_in_HSE06_MHz": 0.96, "axial_b_MHz": {"HSE06": -2.31, "DD-PBE0": -2.36, "r²SCAN": -2.13, "PBEsol": -2.63}, "principal_values_in_HSE06_MHz": [-25.6, -18.7, -18.6], "axis_of_b_in_HSE06": "0.55 0.79 -0.25", "quadrupole_coupling_eQVzz/h_MHz": {"HSE06": -2.38, "DD-PBE0": -2.43, "r²SCAN": -2.52, "PBEsol": -2.8}, "η_in_HSE06": 0.17}, {"nucleus": "¹⁷O", "count": 1, "place_Å": "1.39 -1.23 2.16", "from_the_nearest_atom_with_the_most_spin_Å": 2.85, "neighbours": "3 Zr at 2.08 to 2.15 Å", "spin_on_each_atom": {"HSE06": 0.005, "DD-PBE0": 0.005, "r²SCAN": 0.005, "PBEsol": 0.006}, "spin_in_its_sphere_in_HSE06": {"p": 0.003}, "isotropic_a_MHz": {"HSE06": -3.24, "DD-PBE0": -3.33, "r²SCAN": -3.8, "PBEsol": -3.99}, "core's_part_of_a_in_HSE06_MHz": 0.42, "axial_b_MHz": {"HSE06": -0.99, "DD-PBE0": -1.01, "r²SCAN": -1.03, "PBEsol": -1.07}, "principal_values_in_HSE06_MHz": [-5.22, -2.3, -2.2], "axis_of_b_in_HSE06": "0.58 -0.56 0.59", "quadrupole_coupling_eQVzz/h_MHz": {"HSE06": 2.1, "DD-PBE0": 2.05, "r²SCAN": 1.95, "PBEsol": 1.76}, "η_in_HSE06": 0.39}, {"nucleus": "¹⁷O", "count": 1, "place_Å": "-0.17 -1.65 -4.32", "from_the_nearest_atom_with_the_most_spin_Å": 4.63, "neighbours": "3 Zr at 2.04 to 2.20 Å", "spin_on_each_atom": {"HSE06": 0.004, "DD-PBE0": 0.004, "r²SCAN": 0.005, "PBEsol": 0.006}, "spin_in_its_sphere_in_HSE06": {"p": 0.003}, "isotropic_a_MHz": {"HSE06": -1.48, "DD-PBE0": -1.49, "r²SCAN": -1.89, "PBEsol": -1.5}, "core's_part_of_a_in_HSE06_MHz": 0.47, "axial_b_MHz": {"HSE06": -0.67, "DD-PBE0": -0.69, "r²SCAN": -0.78, "PBEsol": -0.94}, "principal_values_in_HSE06_MHz": [-2.81, -0.85, -0.78], "axis_of_b_in_HSE06": "-0.41 0.44 0.80", "quadrupole_coupling_eQVzz/h_MHz": {"HSE06": -0.92, "DD-PBE0": -0.89, "r²SCAN": -0.8, "PBEsol": -0.76}, "η_in_HSE06": 0.94}, {"nucleus": "⁹¹Zr", "count": 1, "place_Å": "0.53 -2.23 -2.32", "from_the_nearest_atom_with_the_most_spin_Å": 3.26, "neighbours": "7 O at 1.98 to 2.27 Å", "spin_on_each_atom": {"HSE06": 0.002, "DD-PBE0": 0.002, "r²SCAN": 0.003, "PBEsol": 0.004}, "spin_in_its_sphere_in_HSE06": {"d": 0.002}, "isotropic_a_MHz": {"HSE06": 2.14, "DD-PBE0": 1.88, "r²SCAN": 2.43, "PBEsol": 2.6}, "axial_b_MHz": {"HSE06": 0.32, "DD-PBE0": 0.33, "r²SCAN": 0.35, "PBEsol": 0.45}, "principal_values_in_HSE06_MHz": [2.78, 1.92, 1.73], "axis_of_b_in_HSE06": "0.56 0.64 -0.52", "quadrupole_coupling_eQVzz/h_MHz": {"HSE06": -35.5, "DD-PBE0": -35.4, "r²SCAN": -35.0, "PBEsol": -34.8}, "η_in_HSE06": 0.64}], "agreement_between_methods": {"about": "Each is against HSE06. The overlap is 1 − Σ|s − s′|/Σ(|s| + |s′|) over all atoms, and is 1 where their spins are the same. The counts and the mean are over the shells above that have a principal value of 5 MHz or more in HSE06, and the mean is of the changes' sizes, in the principal value whose axis lies nearest to that of HSE06's largest. DD-PBE0 has nearly HSE06's share of exact exchange in this host, so their agreement is little test.", "DD-PBE0": {"overlap_of_the_atoms'_spins": 0.99, "shells_with_the_same_sign_of_a": "6 of 6", "same_strongest_shell": true, "mean_change_in_the_largest_principal_value_percent": 1}, "r²SCAN": {"overlap_of_the_atoms'_spins": 0.98, "shells_with_the_same_sign_of_a": "6 of 6", "same_strongest_shell": true, "mean_change_in_the_largest_principal_value_percent": 7}, "PBEsol": {"overlap_of_the_atoms'_spins": 0.93, "shells_with_the_same_sign_of_a": "6 of 6", "same_strongest_shell": false, "mean_change_in_the_largest_principal_value_percent": 12}}, "host_crystal": {"space_group": "P2_1/c", "primitive_cell_Å": ["5.1534 0.0000 -0.0098", "0.0000 5.2249 0.0000", "-0.8617 0.0000 5.2606"], "supercell_matrix": [[-1, -2, -1], [1, -2, 1], [-2, 1, 1]], "nearest_image_Å": 12.5}, "run_times": ["a rough start in PBEsol or PBEsol+U, an HSE06 relaxation, and the couplings in HSE06 and then in the three other methods, in VASP (144 atoms): 8,858 s on 16 vCPUs (AMD EPYC).", "a rough start in PBEsol or PBEsol+U and an HSE06 relaxation of the other state, in VASP (144 atoms): 2,806 s on 16 vCPUs (AMD EPYC)."]}